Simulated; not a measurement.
{"formula": "Mg2In", "space_group": "P-1", "property": "optical response and colour of a metal", "method": {"name": "r²SCAN", "program": "dft", "known_error": "In our tests on 21 metals, its reflectance near 633 nm missed the measured one by 4 percentage points in the median, but by 19 to 28 in copper, TiN and AuAl₂, and in an earlier test by 38 in VN."}, "notes": ["The spectrum is that of independent particles, without local fields or spin–orbit coupling. The free electrons' damping isn't calculated, but taken as 0.1 eV. The transitions between bands are smeared by 0.1 eV, and their lifetimes, which would smooth peaks and dips, are left out.", "A reflectance is a flat surface's at normal incidence, and the colour is that of its mirror reflection in daylight. They and ε are means over polarisations. The film is free-standing and has that mean ε, and the sunlight is AM1.5G. The sphere is far smaller than the wavelength, and a value for a range is a mean over photon energy.", "The lowest plasmon is taken as the first energy at which ε₁ rises through zero with an ε₂ under 2, or under 5 if that zero is sharp. The strongest peak of energy loss can lie far higher. Over 8 eV ε₁ often grazes zero, so the plasmon can be many eV wide, and another zero could have counted. Its energy hasn't been tested against measurement.", "The remaining notes are on the crystal's structure and ground state.", "The crystal's structure is within 0.1 Å of space group C2/m."], "structure": {"cell": {"a": 4.478, "b": 5.446, "c": 6.335, "alpha": 105.37, "beta": 90.35, "gamma": 114.11}, "sites": [["Mg", "1a", 0, 0, 0], ["Mg", "1b", 0, 0, 0.5], ["Mg", "2i", 0.3302, 0.6613, 0.1746], ["In", "2i", 0.3399, 0.678, 0.6828]], "relaxed_in": "r²SCAN", "starting_structure": "a calculated one from the Alexandria database"}, "values": {"unscreened_plasma_energy_of_free_electrons_eV": 7.6, "least_unscreened_plasma_energy_over_polarisations_eV": 7.46, "polarisation_of_plasmon_and_onset": "none, as they are those of the mean ε", "lowest_plasmon_eV": 11.41, "interband_onset_eV": null, "reflectance_percent": {"450 nm": 85, "550 nm": 87, "633 nm": 86, "650 nm": 86}, "permittivity_at_633_nm": {"ε1": -36, "ε2": 20}, "interband_ε2": {"0.5 eV": 116, "0.75 eV": 61, "1 eV": 39, "1.25 eV": 49, "1.5 eV": 42, "2 eV": 18, "3 eV": 5.5, "5 eV": 0.99}, "plasmonic_quality_−ε1/ε2_at_633_nm": 1.8, "colour_CIELAB": {"L*": 94, "a*": 0, "b*": 1, "C*": 1}, "sunlight_absorbed_by_an_opaque_piece_percent": 15, "daylight_through_a_10_nm_film_percent": 16, "width_of_hyperbolic_range_eV": 0.0, "absorption_of_a_small_sphere_in_water_um2_per_um3": {"400 to 700 nm": 5.8, "700 to 1350 nm": 1.9}, "mean_interband_ε2_from_800_to_2500_nm": 55}, "ground_state": {"method": "r²SCAN", "program": "dft", "energy_above_hull_meV_per_atom": 20, "magnetic_order": "none"}, "notes_on_the_results": {"notes": ["The free electrons' plasma energy is 7.60 eV (7.7 at 17° from a, 7.6 at 23° from b and 7.5 at 42° from c). With the transitions between bands, the lowest plasmon lies at 11.41 eV, where the mean ε₁ rises through zero and ε₂, with the free electrons' part, is 0.09.", "The mean ε₂ of the transitions between bands is already over 1 at 0.3 eV, the lowest energy that is looked at, so no onset is given. A clear window, in which it stays under 1 just above the plasmon, is looked for only where the plasmon lies under 5 eV.", "At 633 nm, depending on the polarisation, the reflectance runs from 84 to 88%, a contrast of 4 points.", "The absorption of a small sphere of it in water has no strong, clear peak between 0.5 and 5 eV, but rises to 144 μm² per μm³ by 5 eV. The sphere's plasmon needs ε₁ near −3.5 and a small ε₂.", "The remaining notes are on the crystal's structure and ground state.", "The crystal lies 20 meV per atom above another structure of this formula, one from the Materials Project in space group P-62m."]}, "run_times": {"this_property": ["r²SCAN single point with independent-particle optics (6 atoms, 432 k-points, 108-point k-mesh for the optics, 75 bands, k·p interpolation between the k-points): 57 s on 16 vCPUs (Intel Xeon)."]}}